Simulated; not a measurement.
{"material": "amorphous SrTiO₃", "defect": "interstitial Cl", "method": "These results are calculated by density functional theory, in the hybrid HSE06 unless a key names another functional. The film is modelled by 6 periodic cells, with no surface, which were chosen from 8 for a low energy and a wide gap. First the learned potential PET-MAD-S 1.6 quenched them from the melt at about 60 K/ps, with springs to keep hot anions from pairing. r²SCAN then aged each by keeping whichever of over 100 local disturbances lowered it, and r²SCAN+rVV10 relaxed it to zero stress. Plain r²SCAN then relaxed its atoms once more. Each site is a random hollow of a cell. The film only relaxes about the defect, and isn't melted or annealed with it, so an impurity that was there during growth may be bonded otherwise. The search can move the defect by a bond or more, and to another place at each charge. Our plane-wave PAW DFT code relaxed each charge at fixed volume and spin, first in r²SCAN (500 eV) from distorted starts and from the neighbouring charges' structures, and then in HSE06 (450 eV) from the best of those, at Γ. Spin–orbit coupling and zero-point motion are left out. Charged cells have Kumagai and Oba's correction, and vertical levels that of Gake et al., both in our own code, with the film's dielectric constants from perturbation theory in r²SCAN, at Γ in one to three of its cells.", "known_error": "In our tests, mostly on vacancies, H and main-group guests in oxides and nitrides, a site's thermodynamic level in HSE06 moved by 0.05 eV in VASP at the same structures (root mean square), by 0.2 in a cell four times as large, and by 0.2 with 60% more starts, which moved a mean of six sites by 0.1. Most hardly moved, and a few by 1 eV or more. Those starts moved HSE06's vertical levels by 0.4 eV, and formation energies in both HSE06 and r²SCAN by 0.2, apart from two sites in Si₃N₄. Where we compared them, HSE06's gaps of such cells lay from about 1.5 eV under measured ones (SiO₂ and AlN) to about 1 over (Nb₂O₅), so whether a level near an edge is in a real film's gap isn't settled.", "check_against_measurements": "In HSE06, eleven vertical levels in amorphous oxides were 0.9 eV from measured absorption, photoemission and detrapping energies (root mean square), which misses our bar of 0.6, though an absorption also has the attraction that these leave out. The error in a change was 1.2 eV, against 2.1 for predicting none. HSE06's thermodynamic levels in two silicate glasses failed against redox potentials in melts: under 80% of pairs were in order, and changes were worse than predicting none. A melt compensates each charge and these cells don't, and the errors follow the defect's charge, by about 1 eV for each unit.", "definitions": "A level is the Fermi level at which two relaxed charges are equal in energy, whatever barrier lies between them. A vertical level keeps the atoms of its first charge, and has no attraction between electron and hole. Each method's edges are its own highest filled and lowest empty levels of the same cell with nothing added. They can be tail states, and they and the film's own traps can lie on the miscoordinated atoms that a fast quench leaves. U is the level at which a charge gains an electron less that at which it loses one. It is given only at sites where every carrier is on or beside the defect, so its mean needn't be the difference of the mean levels. A carrier counts as spread if under about half of it lies in a sphere of 15 atoms' volume. So small a cell can't hold a shallow, hydrogen-like state. A state with no unpaired electron is spin-restricted. Each method has its own state of each charge, which is the lowest that it found, except that one with a spread carrier has to be 0.7 eV lower to count, and one with a carrier trapped elsewhere 0.5 eV. Charges that weren't tried can be lower, as the film itself can trap further carriers. A bond is any contact within 0.45 Å of the covalent radii's sum that no third atom bridges at over 80°. Formation energies have the Fermi level at the method's own valence edge, and exchange atoms with Cl₂ molecules. They leave out what the glass itself gained, where undoing the defect shows a gain. An atom's spin or share is that in its Voronoi cell.", "charges_tried": ["+1", "0", "−1"], "site": "6 of 6", "place_angstrom": [9.81, 10.39, -0.58], "the_host_cells_atoms_by_number_of_bonds_in_r2scan": {"O": {"3": 15, "4": 42, "5": 6}, "Sr": {"6": 11, "7": 8, "8": 1, "9": 1}, "Ti": {"4": 4, "5": 14, "6": 3}}, "structure_before_relaxing_made_from_the_r2scan_host": {"lattice_angstrom": [[11.464, -0.147, -0.447], [-0.154, 11.948, -0.421], [-0.447, -0.413, 11.428]], "positions_angstrom": {"O1": [4.31, 3.38, 9.36], "O2": [9.69, 2.87, 1.45], "O3": [8.08, 9.52, 4.26], "O4": [0.43, 6.87, 7.25], "O5": [6.58, 5.36, 3.87], "O6": [7.07, 0.87, 1.46], "O7": [7.52, 3.92, 6.36], "O8": [5.19, -0.93, 2.92], "O9": [7.19, 2.65, 3.82], "O10": [8.88, 6.12, 5.21], "O11": [7.05, 2.69, 9.05], "O12": [3.0, 1.27, 5.42], "O13": [4.78, 1.73, 2.46], "O14": [0.93, 8.01, 1.34], "O15": [8.18, -0.38, 10.66], "O16": [4.66, 0.26, 7.65], "O17": [10.14, 4.43, 7.77], "O18": [1.79, -0.39, 3.72], "O19": [7.83, 6.13, 10.12], "O20": [3.42, 10.36, 5.35], "O21": [0.75, 3.83, 2.87], "O22": [0.67, 9.39, 8.2], "O23": [5.13, 7.46, 9.71], "O24": [3.5, 4.39, 2.93], "O25": [7.54, 9.97, 1.96], "O26": [10.21, 2.98, 10.03], "O27": [7.76, 8.87, 10.9], "O28": [2.24, 0.09, 9.33], "O29": [3.18, 11.22, 0.6], "O30": [6.79, 10.86, 7.37], "O31": [3.06, 5.73, 0.04], "O32": [0.88, 8.82, 4.51], "O33": [1.3, 3.81, 8.76], "O34": [4.83, 3.07, 6.74], "O35": [3.97, 6.83, 6.81], "O36": [10.84, 1.75, 5.72], "O37": [5.46, 8.34, 3.36], "O38": [3.59, 8.27, 0.69], "O39": [1.95, 7.58, 9.74], "O40": [10.67, 0.25, 8.13], "O41": [9.93, 7.79, 8.66], "O42": [2.42, 6.94, 3.24], "O43": [9.62, 3.89, 3.94], "O44": [1.74, 13.85, 0.25], "O45": [2.19, 4.71, 5.31], "O46": [6.28, 3.77, 1.0], "O47": [10.16, 11.2, 3.99], "O48": [0.96, -0.41, 6.83], "O49": [0.28, 11.16, 10.4], "O50": [0.02, 6.1, 3.89], "O51": [5.96, 10.94, -0.27], "O52": [9.46, 11.41, 1.33], "O53": [9.42, 10.22, 6.47], "O54": [11.48, 5.94, 9.88], "O55": [5.78, 5.48, 8.02], "O56": [9.65, 5.66, 1.39], "O57": [6.95, 8.0, 7.32], "O58": [5.99, 10.86, 4.99], "O59": [8.29, 12.49, 5.51], "O60": [6.77, 7.04, 0.91], "O61": [4.46, 1.14, -0.2], "O62": [4.41, 9.28, 7.78], "O63": [10.13, 8.52, 2.48], "Sr64": [3.89, 3.49, 0.31], "Sr65": [10.22, 7.59, -0.14], "Sr66": [6.01, 0.56, 9.74], "Sr67": [2.36, 1.96, 3.14], "Sr68": [8.29, 5.99, 7.67], "Sr69": [3.59, 9.28, 10.15], "Sr70": [4.72, 6.38, 1.99], "Sr71": [8.01, 7.13, 2.96], "Sr72": [2.77, 2.01, 7.79], "Sr73": [3.09, 5.48, 8.91], "Sr74": [3.0, 9.61, 2.59], "Sr75": [2.31, 8.43, 6.42], "Sr76": [10.79, 1.31, -0.15], "Sr77": [4.66, 5.04, 5.36], "Sr78": [9.36, 1.48, 3.55], "Sr79": [5.55, 1.36, 5.23], "Sr80": [10.24, 8.23, 5.43], "Sr81": [8.5, 9.7, 8.68], "Sr82": [-0.11, 4.65, 6.13], "Sr83": [9.02, 2.29, 7.72], "Sr84": [8.36, 4.29, -0.25], "Ti85": [6.25, 9.88, 3.34], "Ti86": [-0.22, 4.34, 9.6], "Ti87": [1.97, 5.11, 3.6], "Ti88": [6.66, 7.31, 10.78], "Ti89": [2.22, 7.31, 0.08], "Ti90": [5.35, 7.49, 7.83], "Ti91": [0.61, 7.66, 3.21], "Ti92": [0.2, 7.6, 8.84], "Ti93": [10.5, 12.01, 5.73], "Ti94": [10.42, 4.31, 2.32], "Ti95": [2.57, 0.51, -0.16], "Ti96": [5.1, 0.06, 1.31], "Ti97": [4.94, 10.64, 6.63], "Ti98": [9.34, 10.14, 2.73], "Ti99": [2.25, -0.34, 5.41], "Ti100": [7.82, 10.8, 5.8], "Ti101": [5.7, 3.65, 8.21], "Ti102": [0.48, 11.2, 8.55], "Ti103": [7.86, 11.07, 0.25], "Ti104": [7.96, 4.55, 4.74], "Ti105": [6.44, 2.46, 2.19], "Cl106": [9.81, 10.39, -0.58]}}, "gap_in_hse06_ev": 4.64, "gap_in_r2scan_ev": 3.29, "levels": [{"charges": "+1/0", "above_valence_edge_in_hse06_ev": 1.94, "below_conduction_edge_in_hse06_ev": 2.7, "above_valence_edge_in_r2scan_ev": 0.93}, {"charges": "0/−1", "above_valence_edge_in_hse06_ev": 1.13, "below_conduction_edge_in_hse06_ev": 3.51, "above_valence_edge_in_r2scan_ev": 0.56}, {"charges": "+1/−1", "above_valence_edge_in_hse06_ev": 1.54, "below_conduction_edge_in_hse06_ev": 3.1, "above_valence_edge_in_r2scan_ev": 0.74}], "vertical_levels": [{"from_charge": "0", "to_charge": "−1", "above_valence_edge_in_hse06_ev": 3.25, "below_conduction_edge_in_hse06_ev": 1.39}], "u_by_charge_in_hse06_ev": {"0": -0.81}, "states_in_hse06": [{"charge": "+1", "unpaired_electrons": 0, "carriers": "on or beside the defect", "lowest_of_the_charges_tried_at_fermi_levels": "below 1.54 eV", "formation_energy_in_hse06_ev": -1.07, "formation_energy_in_r2scan_ev": -0.55, "correction_included_in_hse06_ev": 0.23, "bonds_of_the_added_Cl": "O at 1.67, Sr at 3.06 Å", "new_bonds_between_anions": ["O49–Cl106 at 1.67 Å"], "other_minima": [{"uncorrected_energy_over_this_in_hse06_ev": 1.03, "unpaired_electrons": 2, "carriers": "some trapped elsewhere in the film"}], "unpaired_electrons_tried_in_either_method": [0, 2], "starts": {"HSE06": 2, "r²SCAN": 23}, "largest_force_ev_per_angstrom": 0.011, "relaxed_positions_of_atoms_that_moved_over_0.15_angstrom": {"O4": [0.64, 6.71, 7.31], "O22": [0.61, 9.31, 8.02], "O28": [1.99, -0.24, 9.51], "O33": [1.3, 3.71, 8.89], "O36": [10.89, 1.83, 5.52], "O40": [10.74, 0.39, 7.97], "O41": [9.92, 7.7, 8.31], "O49": [-0.69, 10.86, 9.99], "O61": [4.5, 1.27, -0.25], "Sr78": [9.27, 1.5, 3.43], "Sr80": [10.24, 8.2, 5.58], "Ti93": [10.45, 12.16, 5.6], "Ti95": [2.86, 0.6, -0.15], "Ti96": [5.21, 0.04, 1.44], "Ti102": [0.35, 11.1, 8.22], "Cl106": [11.81, 10.07, -0.75]}}, {"charge": "0", "unpaired_electrons": 1, "carriers": "on or beside the defect", "formation_energy_in_hse06_ev": 0.87, "formation_energy_in_r2scan_ev": 0.38, "bonds_of_the_added_Cl": "Ti at 2.85, Sr at 3.19 Å", "atoms_with_most_spin": [{"atom": "O49", "spin": 0.65, "from_the_added_atom_angstrom": 2.4, "bonds": "Ti at 1.87, Sr at 2.50, Sr at 2.50 Å"}, {"atom": "Cl106", "spin": 0.28}], "other_minima": [{"uncorrected_energy_over_this_in_hse06_ev": 0.05, "unpaired_electrons": 1}, {"uncorrected_energy_over_this_in_hse06_ev": 0.14, "unpaired_electrons": 1, "carriers": "some trapped elsewhere in the film"}], "unpaired_electrons_tried_in_either_method": [1], "starts": {"HSE06": 3, "r²SCAN": 18}, "largest_force_ev_per_angstrom": 0.011, "relaxed_positions_of_atoms_that_moved_over_0.15_angstrom": {"O4": [0.64, 6.72, 7.29], "O14": [0.96, 7.78, 1.4], "O21": [0.75, 3.92, 2.72], "O22": [0.61, 9.33, 7.97], "O28": [1.9, -0.19, 9.47], "O33": [1.28, 3.7, 8.88], "O36": [11.15, 1.84, 5.1], "O40": [10.88, 0.67, 7.67], "O41": [9.93, 7.7, 8.29], "O42": [2.43, 6.97, 3.4], "O44": [1.63, 13.66, 0.27], "O45": [2.17, 4.59, 5.21], "O47": [10.17, 11.24, 3.84], "O48": [0.99, -0.44, 6.68], "O49": [-0.97, 11.25, 9.56], "O53": [9.54, 10.33, 6.51], "O59": [8.5, 12.58, 5.43], "Sr64": [3.72, 3.52, 0.32], "Sr67": [2.22, 1.97, 3.24], "Sr78": [9.2, 1.51, 3.36], "Sr80": [10.25, 8.23, 5.59], "Ti93": [10.61, 12.28, 5.42], "Ti100": [7.99, 10.88, 5.79], "Ti102": [0.26, 11.14, 8.16], "Ti105": [6.27, 2.52, 2.19], "Cl106": [12.0, 10.25, -0.62]}}, {"charge": "−1", "unpaired_electrons": 0, "lowest_of_the_charges_tried_at_fermi_levels": "above 1.54 eV", "formation_energy_in_hse06_ev": 2.0, "formation_energy_in_r2scan_ev": 0.94, "correction_included_in_hse06_ev": -0.01, "bonds_of_the_added_Cl": "Sr at 2.68, Ti at 2.70, Sr at 3.09 Å", "unpaired_electrons_tried_in_either_method": [0, 2], "starts": {"HSE06": 2, "r²SCAN": 14}, "largest_force_ev_per_angstrom": 0.023, "relaxed_positions_of_atoms_that_moved_over_0.15_angstrom": {"O4": [0.67, 6.87, 7.35], "O14": [0.88, 7.58, 1.52], "O22": [0.75, 9.52, 8.21], "O28": [2.41, 0.19, 9.22], "O29": [3.19, 11.37, 0.5], "O38": [3.39, 8.32, 0.73], "O41": [9.89, 7.71, 7.98], "O42": [2.44, 6.94, 3.55], "O44": [1.94, 14.06, 0.2], "O45": [2.23, 4.57, 5.39], "O46": [6.41, 3.69, 0.99], "O49": [0.42, 11.59, 10.27], "O50": [0.04, 6.02, 4.04], "O54": [11.35, 5.99, 9.82], "O56": [9.55, 5.54, 1.56], "O61": [4.62, 1.25, -0.2], "Sr64": [4.04, 3.63, 0.31], "Sr65": [10.13, 7.4, 0.12], "Sr70": [4.57, 6.55, 2.03], "Sr73": [2.93, 5.55, 8.78], "Sr74": [2.83, 9.77, 2.5], "Sr79": [5.68, 1.46, 5.33], "Ti91": [0.64, 7.57, 3.36], "Ti95": [2.72, 0.74, -0.27], "Ti102": [0.62, 11.34, 8.47], "Cl106": [11.47, 9.49, -0.9]}}]}